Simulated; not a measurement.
{"formula": "Ba2SrTc2N6", "space_group": "C2/m", "property": "spin–orbit splittings at the band edges", "method": {"name": "r²SCAN with spin–orbit coupling", "program": "dft", "known_error": "In our tests on 11 semiconductors with no atom heavier than tellurium, r²SCAN's split-off energies were typically 5% under the measured ones (in Carrier and Wei, arXiv:cond-mat/0403409), while its gaps are usually too narrow, and its spin splittings have had only one test against measurement (Sakano et al., arXiv:1205.3005)."}, "notes": ["The bands, and so the gap, were made self-consistent with spin–orbit coupling, with no atom moved.", "The crystal has an inversion, which with time reversal keeps every level twofold, so no band's spins are split.", "Coordinates of k are in the reciprocal axes of the conventional cell.", "The remaining notes are on the crystal's structure and ground state.", "The gap in r²SCAN is typically 20 to 30% too narrow, by our tests."], "values": {"r²SCAN_gap_without_the_coupling_eV": 1.8, "r²SCAN_gap_with_the_coupling_eV": 1.8, "valence_top_at": "zone-boundary point k = (0, 0, 0.5)", "conduction_bottom_at": "near k = (0, 0.59, 0)", "valence_spin_splitting_meV": 0, "valence_spin_splitting_coefficient_α_eV_Å": 0, "conduction_spin_splitting_meV": 0, "conduction_spin_splitting_coefficient_α_eV_Å": 0}, "structure": {"cell": {"a": 10.874, "b": 6.229, "c": 7.314, "beta": 121.73}, "sites": [["Ba", "4i", 0.2104, 0, 0.6908], ["Sr", "2a", 0, 0, 0], ["Tc", "4i", 0.4696, 0, 0.3001], ["N", "4i", 0.2805, 0, 0.1335], ["N", "8j", 0.0599, 0.2657, 0.3004]], "relaxed_in": "r²SCAN", "starting_structure": "a calculated one from the Alexandria database"}, "ground_state": {"method": "r²SCAN", "program": "dft", "energy_above_hull_meV_per_atom": 8, "magnetic_order": "none"}, "notes_on_the_results": {"notes": ["Without the coupling, neither edge is a threefold level that lies clear of the other bands, so no split-off energy is given."]}, "run_times": {"this_property": ["r²SCAN+SOC single point with band energies (11 atoms, 48 k-points, with a search for the band edges over many further k-points): 12 s on 16 vCPUs (Intel Xeon)."]}}